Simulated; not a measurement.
{"formula": "RbPdInCl6", "space_group": "P312", "property": "magnetic ground state among collinear orders", "method": {"name": "r²SCAN+rVV10", "program": "dft", "known_error": "On insulators without a U in our tests, it told rightly whether a magnet has a net moment or is an antiferromagnet in 124 of 135, missed measured ordered moments by 0.4 μB on average, and gave an order to 9 of 22 that really have none. Its competing phases and elements may have used any of our builds. Put on one zero, their energies agreed within 0.13 meV per atom in nine of ten, but about one magnetic run in fifty ended in another state."}, "notes": ["The moments are spins alone, and a site's is that within a sphere whose radius is about 0.4 of its atom's shortest bond.", "Without a U, the gap in r²SCAN+rVV10 of a compound with moments on an open d shell can be several times too narrow.", "The nearest spins form triangles, whose three spins can't all be opposed. So a non-collinear order, which this search leaves out, may be lower."], "caution": "Some of these results are doubtful; see the notes after them.", "structure": {"cell": {"a": 6.497, "c": 7.281}, "sites": [["Rb", "1a", 0, 0, 0], ["Pd", "1d", "1/3", "2/3", 0.5], ["In", "1f", "2/3", "1/3", 0.5], ["Cl", "6l", 0.001, 0.3644, 0.6975]], "relaxed_in": "r²SCAN+rVV10", "starting_structure": "a calculated one from the Alexandria database"}, "values": {"magnetic_order": "antiferromagnetic", "kind_of_order_is_decided_in_this_method": false, "net_moment_μB_per_formula_unit": 0.0, "site_moments_μB": {"Pd": [1.25, -1.25], "Cl": [0.1, -0.1]}, "list_of_orders": [{"order": "the ground state's order (spins opposed in 2/3 of the Pd–Pd pairs at 6.50 Å and none at 7.28 Å)", "energy_meV_per_magnetic_atom": -0.5}, {"order": "spins opposed in 2/3 of the Pd–Pd pairs at 6.50 Å and all at 7.28 Å", "energy_meV_per_magnetic_atom": -0.5}, {"order": "spins opposed in none of the Pd–Pd pairs at 6.50 Å and all at 7.28 Å", "energy_meV_per_magnetic_atom": -0.3}, {"order": "parallel spins", "energy_meV_per_magnetic_atom": 0}]}, "ground_state": {"method": "r²SCAN+rVV10", "program": "dft", "energy_above_hull_meV_per_atom": 49}, "notes_on_the_results": {"notes": ["By their coarse meshes of k-points, the list's energies can be several meV off.", "The lowest orders that were compared lie within 1 meV per magnetic atom of each other, so in this method the crystal would order only below about 10 K, if at all, unless other pairs of spins couple more strongly.", "The magnetic order is undecided, since the lowest states are too close to rank with confidence. One of them has a net moment of 2.0 μB per formula unit, and the values are for another. Spins are opposed in 2/3 of the Pd–Pd pairs at 6.50 Å and in none at 7.28 Å. The spins form alternating (100) layers, 5.6 Å apart. With its spins parallel, the net moment is 2.00 μB per formula unit, which counts the spin outside the spheres too.", "This is the lowest state found from five collinear starts. The list's distances and energies, per Pd, are from rougher runs with fewer k-points, on the structure relaxed from parallel spins. With the full k-points, and relaxed only where that promised a gain, this state lies 0.4 meV per Pd below parallel spins. Relaxing this order promised next to no gain, so its structure is the one to which the parallel start relaxed. The gap depends on the order: in r²SCAN+rVV10 and on the same k-points, another state, with a net moment of 2.0 μB per formula unit, has a gap that is 0.10 eV narrower. The list leaves out the state without moments, which lies at +788."]}}